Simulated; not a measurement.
{"material": "amorphous SiO₂/largely crystalline HfO₂ with an oxide layer of 75% Lu and 25% Ti", "family": "dipole layers between amorphous silica and largely crystalline hafnia", "design": {"dopant": "Lu", "codopant": "Ti", "share": 25}, "added_cations_1e14_per_cm2": {"Lu": 5.44, "Ti": 1.81}, "method": "Learned potentials made this structure. NEP89 quenched the two films, and PET-MAD relaxed them, and then, with every mass set to 25 u, melted the middle of the stack at 5000 K, held it at 3200 K for 4.5 ps, cooled it to 1400 K in 9 ps and then to 100 K, and relaxed it. r²SCAN at 500 eV (PAW, Γ point, dipole correction) then relaxed it for up to 12 steps, towards 0.12 eV/Å. Atoms tagged 0 stayed where the potentials put them, and those tagged 2 moved as one body. The undoped stacks' and crystalline oxides' values were calculated beforehand in the DFT code, with the same PAW files. A threshold shift is the vacuum step of a blank, which is the same stack with a layer of HfO₂, less this stack's.", "check_against_measurements": "This method missed its check: for six elements, differences between mean shifts were 0.32 V off, where 0.25 was allowed and predicting no change gives 0.44. That supports a large change's direction, and not its size. The other quantities are unchecked. No measured shift was compared for Lu. Measured with Ti alone, in other stacks: about +0.25 V for 1 nm of its oxide (Maeng et al., Applied Physics Letters 96, 082905, 2010).", "limits": "There is no silicon channel, gate metal or fixed charge, and the layer was put at the interface by hand. The potentials have no explicit long-range electrostatics. PET-MAD's energies favour large dipoles more than r²SCAN's do, so it probably exaggerates differences between layers. The slab's free faces can set its gap. The melt's height is fixed by an assumed volume for each oxide, which the added thickness mostly repeats.", "note": "This is one small glass. Its step scatters from glass to glass by 0.6 to 1.2 V, depending on the layer, so only the mean of many is a prediction. A state's shares are as the DFT code divides it among the atoms, and another division would give other shares.", "zero_of_the_shifts": "The blank only adds HfO₂ to HfO₂, which should shift nothing, yet its vacuum step lies 0.26 ± 0.05 V from that of the stack with no layer, for an unknown cause. So the zero of these shifts is unsure by about that much, and those from the blank were mostly more negative than the measured ones. This layer's mean shift is negative from the blank and positive from the stack with no layer, so the calculation doesn't show which way it moves a threshold.", "threshold_shift_of_all_cells_V": {"mean": -0.221, "standard_error": 0.071, "cells": 128, "mean_from_the_stack_with_no_layer": 0.044}, "r2SCAN": {"vacuum_step_hafnia_less_silica_eV": -0.438, "slab_gap_eV": 3.657, "highest_filled_state_shares": {"Si": 0.0, "O": 0.95, "Hf": 0.05, "Lu": 0.0, "Ti": 0.0}, "lowest_empty_state_shares": {"Si": 0.0, "O": 0.22, "Hf": 0.03, "Lu": 0.04, "Ti": 0.71}, "threshold_shift_V": -1.09, "largest_force_left_eV_per_angstrom": 0.063, "dopants": {"Lu": {"effective_coordination_number": 5.58, "oxygen_bond_angstrom": 2.217, "share_of_its_oxygens_on_Si": 0.62, "share_of_its_oxygens_on_Hf": 0.54}, "Ti": {"effective_coordination_number": 4.01, "oxygen_bond_angstrom": 1.852, "share_of_its_oxygens_on_Si": 0.22, "share_of_its_oxygens_on_Hf": 0.67}}, "Si_O_Si_bridges": 39, "oxygens_on_one_Si": 18, "O_O_bonds": 0}, "structure_from_the_learned_potentials": {"cell_angstrom": [10.5, 10.5, 29.0], "elements": "Si O O O O O O O O O Si O Si O O Si Si Si O O O O Si O O O O O Si O O Si O O O Si Si O O O O O O O O Si O Si O O Si Si Si O Si Si Si Si O O Si O O Si O O O Si O O Si O O O Hf Hf Hf O O Hf Hf O O O O Hf O O O Hf O O Hf O O O Hf O O Hf Hf Hf O Hf O O O O Hf O Hf O O O Hf Hf O O O O Hf O Hf O Hf O O O O Hf O O O O O O O Hf O O O O Hf Hf Lu O O O O O O O O O Lu Ti O Lu Lu Ti Lu O O Lu O", "tags": "101111111000101100001001001001001111110001001000101111111000110011000111211211111111222211121212121221211221222221112122212122121222112111211222111111111111111111111", "positions_angstrom": [[6.174, 4.51, 12.027], [1.604, 3.578, 8.696], [8.983, 1.607, 9.769], [0.672, 2.555, 11.002], [7.51, 5.402, 11.952], [8.029, 9.695, 9.907], [10.351, 10.127, 15.768], [5.202, 5.11, 10.854], [5.444, 9.166, 10.541], [5.848, 6.997, 9.058], [1.526, 3.075, 7.162], [8.261, 9.441, 5.431], [10.118, 1.272, 10.888], [1.726, 1.472, 7.097], [9.705, 6.699, 12.158], [8.516, 7.294, 15.967], [8.939, 3.014, 6.078], [4.393, 4.19, 7.104], [9.164, 0.213, 7.554], [5.529, 4.785, 6.046], [6.394, 2.913, 11.785], [5.599, 0.946, 6.26], [9.341, 0.075, 5.937], [8.759, 8.174, 14.65], [7.541, 5.536, 7.616], [2.897, 3.779, 6.499], [7.456, 0.676, 15.28], [0.413, 10.182, 5.675], [8.28, 0.438, 8.875], [7.521, 3.883, 15.547], [4.138, 5.215, 8.337], [7.196, 8.347, 6.064], [1.09, 5.349, 10.38], [7.499, 8.165, 11.922], [0.436, 0.044, 10.176], [1.116, 9.799, 14.761], [1.453, 9.456, 9.571], [5.488, 4.75, 13.495], [1.435, 9.415, 7.915], [3.192, 10.084, 6.027], [8.231, 4.339, 5.374], [9.614, 0.944, 12.358], [5.116, 2.912, 7.8], [6.744, 0.899, 8.59], [8.344, 6.761, 9.841], [7.1, 5.345, 6.056], [7.702, 2.66, 7.101], [7.386, 6.855, 8.56], [2.885, 9.913, 10.224], [7.171, 6.848, 5.376], [1.579, 3.8, 10.329], [4.665, 6.028, 9.624], [5.622, 1.481, 11.892], [4.478, 1.469, 13.003], [4.423, 10.22, 9.849], [8.296, 6.748, 11.474], [6.94, 9.438, 11.09], [1.708, 10.411, 6.658], [7.702, 8.119, 7.593], [9.097, 1.572, 5.286], [6.173, 0.731, 16.224], [2.032, 6.731, 12.418], [4.488, 10.1, 8.256], [6.295, 1.896, 7.398], [1.091, 7.99, 10.137], [4.832, 1.16, 10.478], [5.653, 8.899, 6.081], [4.717, 10.113, 6.647], [10.487, 3.394, 6.588], [2.788, 3.696, 11.435], [1.858, 6.725, 10.802], [3.382, 6.817, 10.189], [4.66, 6.012, 23.714], [0.969, 6.009, 19.94], [10.315, 6.239, 18.044], [6.099, 9.515, 22.187], [8.925, 2.936, 16.801], [2.072, 0.58, 14.538], [4.032, 1.163, 18.488], [7.866, 0.957, 19.588], [2.324, 7.86, 19.568], [4.16, 3.998, 19.17], [6.25, 2.324, 20.068], [6.434, 5.771, 20.054], [2.218, 6.014, 23.663], [0.848, 2.514, 22.182], [9.91, 9.514, 23.714], [4.984, 0.765, 21.896], [8.893, 6.248, 19.497], [5.386, 2.756, 18.24], [1.008, 9.594, 19.996], [10.233, 7.764, 21.899], [2.684, 6.921, 16.244], [4.985, 7.763, 21.901], [6.611, 0.717, 17.856], [10.234, 4.265, 21.898], [10.325, 9.862, 17.868], [2.218, 2.514, 23.655], [0.015, 3.148, 15.63], [8.764, 4.262, 23.291], [6.101, 2.514, 22.192], [5.029, 6.035, 18.682], [9.91, 6.013, 23.714], [7.746, 7.972, 19.564], [1.634, 5.708, 14.874], [4.984, 4.262, 21.9], [2.26, 0.761, 21.7], [3.708, 7.615, 17.862], [0.849, 6.014, 22.188], [2.218, 9.517, 23.661], [3.512, 4.261, 23.288], [7.469, 2.516, 23.67], [7.512, 4.259, 21.707], [6.238, 7.684, 18.321], [2.254, 4.383, 19.489], [8.217, 4.233, 19.737], [7.512, 0.769, 21.707], [1.641, 0.266, 17.724], [7.511, 7.763, 21.706], [4.659, 9.513, 23.711], [3.512, 0.762, 23.286], [6.463, 9.61, 20.078], [6.098, 6.012, 22.19], [3.543, 9.435, 19.806], [3.513, 7.762, 23.289], [7.469, 9.517, 23.661], [2.506, 2.999, 17.045], [2.262, 4.265, 21.702], [8.928, 9.635, 19.423], [8.763, 7.763, 23.29], [9.912, 2.512, 23.711], [10.233, 0.763, 21.896], [8.834, 8.021, 17.449], [1.537, 2.544, 19.959], [4.659, 2.511, 23.714], [3.464, 6.186, 19.919], [0.984, 7.95, 17.936], [2.38, 0.671, 19.589], [7.469, 6.015, 23.663], [4.175, 6.149, 15.245], [9.259, 1.164, 17.812], [2.261, 7.763, 21.705], [0.849, 9.514, 22.186], [8.764, 0.763, 23.29], [3.217, 1.135, 16.342], [1.763, 5.398, 17.47], [5.267, 2.117, 16.211], [9.776, 6.235, 16.012], [5.402, 4.734, 17.147], [8.974, 2.494, 20.205], [4.981, 10.109, 16.225], [0.371, 9.289, 13.427], [7.076, 6.566, 15.83], [1.927, 8.475, 15.268], [3.28, 5.245, 13.435], [1.585, 3.96, 15.852], [7.376, 3.381, 18.131], [8.823, 10.215, 13.925], [2.482, 1.964, 12.802], [6.17, 5.035, 15.454], [0.253, 7.144, 13.83], [6.776, 0.252, 12.094], [2.574, 3.388, 14.317], [5.093, 9.521, 18.382], [9.764, 4.23, 18.132]]}, "structure_after_r2SCAN": {"cell_angstrom": [10.5, 10.5, 29.0], "elements": "Si O O O O O O O O O Si O Si O O Si Si Si O O O O Si O O O O O Si O O Si O O O Si Si O O O O O O O O Si O Si O O Si Si Si O Si Si Si Si O O Si O O Si O O O Si O O Si O O O Hf Hf Hf O O Hf Hf O O O O Hf O O O Hf O O Hf O O O Hf O O Hf Hf Hf O Hf O O O O Hf O Hf O O O Hf Hf O O O O Hf O Hf O Hf O O O O Hf O O O O O O O Hf O O O O Hf Hf Lu O O O O O O O O O Lu Ti O Lu Lu Ti Lu O O Lu O", "tags": "101111111000101100001001001001001111110001001000101111111000110011000111211211111111222211121212121221211221222221112122212122121222112111211222111111111111111111111", "positions_angstrom": [[6.171, 4.518, 11.912], [1.604, 3.578, 8.696], [8.965, 1.676, 9.688], [0.669, 2.69, 10.944], [7.514, 5.376, 11.822], [8.045, 9.707, 9.916], [10.37, 10.336, 15.5], [5.115, 5.184, 10.852], [5.414, 9.177, 10.529], [5.848, 6.997, 9.058], [1.526, 3.075, 7.162], [8.261, 9.441, 5.431], [10.117, 1.421, 10.8], [1.726, 1.472, 7.097], [9.699, 6.692, 12.071], [8.507, 7.53, 15.673], [8.939, 3.014, 6.078], [4.393, 4.19, 7.104], [9.164, 0.213, 7.554], [5.529, 4.785, 6.046], [6.412, 2.937, 11.621], [5.599, 0.946, 6.26], [9.341, 0.075, 5.937], [8.7, 8.436, 14.375], [7.541, 5.536, 7.616], [2.897, 3.779, 6.499], [7.521, 1.135, 15.046], [0.413, 10.182, 5.675], [8.28, 0.438, 8.875], [7.613, 4.127, 15.203], [4.138, 5.215, 8.337], [7.196, 8.347, 6.064], [1.059, 5.462, 10.249], [7.416, 8.098, 11.829], [0.446, 0.187, 10.111], [1.109, 9.976, 14.479], [1.421, 9.54, 9.557], [5.48, 4.746, 13.363], [1.435, 9.415, 7.915], [3.192, 10.084, 6.027], [8.231, 4.339, 5.374], [9.593, 1.179, 12.263], [5.116, 2.912, 7.8], [6.744, 0.899, 8.59], [8.394, 6.767, 9.783], [7.1, 5.345, 6.056], [7.702, 2.66, 7.101], [7.386, 6.855, 8.56], [2.857, 9.957, 10.218], [7.171, 6.848, 5.376], [1.554, 3.925, 10.28], [4.626, 6.082, 9.59], [5.65, 1.514, 11.833], [4.536, 1.587, 12.969], [4.398, 10.23, 9.842], [8.287, 6.741, 11.406], [6.918, 9.422, 11.061], [1.708, 10.411, 6.658], [7.702, 8.119, 7.593], [9.097, 1.572, 5.286], [6.178, 1.133, 15.914], [2.054, 6.851, 12.276], [4.488, 10.1, 8.256], [6.295, 1.896, 7.398], [1.004, 8.089, 10.104], [4.799, 1.175, 10.461], [5.653, 8.899, 6.081], [4.717, 10.113, 6.647], [10.487, 3.394, 6.588], [2.772, 3.866, 11.371], [1.83, 6.831, 10.684], [3.337, 6.929, 10.031], [4.686, 6.346, 23.348], [0.997, 6.32, 19.583], [10.322, 6.534, 17.754], [6.125, 9.85, 21.822], [8.942, 3.166, 16.476], [2.088, 0.734, 14.288], [4.066, 1.508, 18.152], [7.913, 1.237, 19.24], [2.35, 8.178, 19.214], [4.206, 4.335, 18.892], [6.33, 2.687, 19.729], [6.463, 6.172, 19.701], [2.244, 6.348, 23.297], [0.874, 2.849, 21.816], [9.937, 9.848, 23.348], [5.01, 1.099, 21.53], [8.922, 6.533, 19.201], [5.417, 3.094, 17.954], [1.017, 9.95, 19.608], [10.259, 8.099, 21.534], [2.733, 7.152, 15.934], [5.011, 8.097, 21.535], [6.61, 1.063, 17.535], [10.26, 4.599, 21.532], [10.392, 10.141, 17.61], [2.244, 2.849, 23.29], [0.055, 3.314, 15.321], [8.791, 4.597, 22.925], [6.128, 2.848, 21.826], [5.052, 6.381, 18.348], [9.937, 6.348, 23.348], [7.734, 8.247, 19.202], [1.668, 5.84, 14.622], [5.01, 4.597, 21.534], [2.286, 1.096, 21.334], [3.719, 7.937, 17.504], [0.876, 6.349, 21.822], [2.244, 9.852, 23.295], [3.538, 4.596, 22.922], [7.495, 2.851, 23.304], [7.538, 4.594, 21.341], [6.237, 8.02, 17.931], [2.286, 4.672, 19.106], [8.27, 4.503, 19.397], [7.538, 1.104, 21.341], [1.688, 0.595, 17.358], [7.537, 8.098, 21.34], [4.685, 9.847, 23.346], [3.538, 1.096, 22.92], [6.479, 9.931, 19.706], [6.125, 6.347, 21.824], [3.548, 9.767, 19.444], [3.539, 8.097, 22.923], [7.495, 9.852, 23.295], [2.461, 3.338, 16.956], [2.288, 4.6, 21.336], [8.945, 9.903, 19.103], [8.79, 8.098, 22.924], [9.939, 2.847, 23.345], [10.259, 1.098, 21.53], [8.819, 8.233, 17.156], [1.539, 2.862, 19.632], [4.686, 2.846, 23.348], [3.487, 6.522, 19.567], [0.986, 8.248, 17.608], [2.406, 1.019, 19.222], [7.495, 6.349, 23.297], [4.207, 6.404, 14.922], [9.29, 1.422, 17.51], [2.288, 8.098, 21.34], [0.875, 9.848, 21.82], [8.791, 1.098, 22.924], [3.228, 1.563, 15.989], [1.786, 5.709, 17.168], [5.298, 2.53, 15.902], [9.817, 6.526, 15.67], [5.445, 5.031, 16.873], [9.031, 2.784, 19.848], [4.99, 10.519, 15.859], [0.351, 9.47, 13.157], [7.094, 6.765, 15.528], [1.918, 8.648, 14.953], [3.315, 5.338, 13.244], [1.557, 4.2, 15.658], [7.425, 3.679, 17.781], [8.815, 10.476, 13.793], [2.539, 2.074, 12.649], [6.223, 5.207, 15.189], [0.269, 7.318, 13.659], [6.779, 0.263, 12.045], [2.67, 3.441, 14.261], [5.094, 9.857, 18.016], [9.801, 4.527, 17.755]]}, "run_times": ["melt and quench of 2 cells with the learned potential PET-MAD, 64 runs (165 atoms): 2,186 to 5,502 s each on 4 vCPUs (AMD EPYC, Intel Xeon).", "r²SCAN relaxation, 128 runs (165 atoms): 105 to 862 s each on 16 vCPUs (AMD EPYC, Intel Xeon).", "HSE06 single point, 4 runs (165 atoms): 472 to 562 s each on 16 vCPUs (AMD EPYC)."]}